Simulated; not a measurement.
{"formula": "Mn2CoRu", "space_group": "P4/mmm", "property": "relaxed structure and formation energy", "method": {"name": "r²SCAN", "program": "dft", "known_error": "On magnetic metals in our tests, it missed measured formation enthalpies by 0.08 eV per atom and volumes by 2% on average. Its competing phases and elements may have used any of our builds. Put on one zero, their energies agreed within 0.13 meV per atom in nine of ten, but about one magnetic run in fifty ended in another state."}, "notes": ["A learned potential took the relaxation's first steps, and DFT finished it. No distortion of lower symmetry was looked for, except any that an order of spins or orbitals brings, so the crystal may be unstable against one.", "The hull is built from a list of measured and predicted phases of these elements, in the same method. Most of those were relaxed by a learned potential and then loosely by DFT, which in a few left the potential's cell as it was.", "In our tests the cohesive energies of 22 transition metals missed by 0.4 eV per atom on average, and a compound carries its elements' errors in proportion.", "The states at the Fermi level are averaged over about 0.1 eV.", "The formation energy is relative to antiferromagnetic δ-Mn (lower in r²SCAN than its usual form), ferromagnetic fcc Co (lower in r²SCAN than its usual form) and hcp Ru.", "Our list of phases has no other structure of this formula, so none was compared.", "r²SCAN puts the magnetic metals Cr, Fe and Co too low in energy beside many of their compounds, so one that has been made can seem unstable, most of all where that element is among its competing phases. In our tests, the formation energies of CoSb, Co₂P, Zr₂Co, HfCo₂, FeGe, FeSi and Cr₃Si lay about 0.1 to 0.2 eV per atom above measured ones, but those of Pt's alloys with Cr or Fe (CrPt₃, FePt, FePt₃ and Fe₃Pt) lay about as far below.", "r²SCAN can give a metal moments that are too large, or that the real one lacks, and can choose the wrong order.", "r²SCAN's large moments on Mn made several metals' volumes over 5% too large in our tests."], "values": {"formation_energy_eV_per_atom": -0.136, "energy_above_hull_meV_per_atom": 34, "cohesive_energy_eV_per_atom": 4.51, "band_gap_eV": 0.0, "states_at_fermi_level_per_eV_per_atom": 0.58, "unenhanced_sommerfeld_coefficient_mJ_per_K2_per_mol_of_atoms": 1.37, "density_g_per_cm3": 8.94, "volume_Å3_per_atom": 12.53, "magnetic_order": "ferrimagnetic", "kind_of_order_is_decided_in_this_method": true, "net_moment_μB_per_formula_unit": 7.28, "dimensions_of_bonding": 3, "is_polar": false, "nearest_neighbours_Å": {"Mn–Co": 2.48, "Mn–Ru": 2.59}, "neighbours": {"Mn": "4 Co at 2.48 Å, 4 Ru at 2.59 Å and 5 Mn (1 at 2.81 and 4 at 2.89 Å)", "Co": "8 Mn at 2.48 Å, 4 Co at 2.89 Å and 2 Ru at 3.00 Å", "Ru": "8 Mn at 2.59 Å, 4 Ru at 2.89 Å and 2 Co at 3.00 Å"}, "lowest_mixture_of_other_formulas": [{"formula": "Mn2Co", "space_group": "I4/mmm", "share_of_atoms": 0.75, "formation_energy_eV_per_atom": -0.227, "structure_is_from": "our own calculations"}, {"formula": "Ru", "share_of_atoms": 0.25}], "energy_above_that_mixture_meV_per_atom": 34}, "structure": {"cell": {"a": 2.89, "c": 6.001}, "sites": [["Mn", "2g", 0, 0, 0.2341], ["Co", "1c", 0.5, 0.5, 0], ["Ru", "1d", 0.5, 0.5, 0.5]], "relaxed_in": "r²SCAN", "before_relaxation": {"source": "a calculated one from the Alexandria database", "space_group": "P4/mmm", "cell": {"a": 2.904, "c": 5.972}, "sites": [["Mn", "2g", 0, 0, 0.2365], ["Co", "1c", 0.5, 0.5, 0], ["Ru", "1d", 0.5, 0.5, 0.5]]}}, "run_times": {"relaxation_and_ground_state": ["The learned potential PET-OMat, first guess at the structure, which DFT may not use (4 atoms): 8 s on 4 vCPUs (AMD EPYC).", "r²SCAN single point, 2 runs (4 atoms, spin-polarised): 6 s (192 k-points) and 16 s (968 k-points, light settings) on 4 vCPUs (AMD EPYC).", "r²SCAN relaxation (4 atoms, 810 k-points, spin-polarised, 6 steps): 15 s on 4 vCPUs (AMD EPYC).", "r²SCAN relaxation, 4 runs (spin-polarised): from 13 s (8 atoms, 392 k-points, 5 steps) to 30 s (8 atoms, 400 k-points, 8 steps) on 16 vCPUs (AMD EPYC), summing to 87 s.", "r²SCAN single point, 16 runs (spin-polarised): from 8 s (4 atoms, 980 k-points, light settings) to 30 s (8 atoms, 864 k-points) on 4 vCPUs (AMD EPYC), summing to 4.0 min.", "r²SCAN single point, 2 runs (8 atoms, spin-polarised, light settings): 9 s (500 k-points) and 12 s (512 k-points) on 16 vCPUs (AMD EPYC).", "r²SCAN single point with band energies (4 atoms, 4,096 k-points, bands at 378 k-points, spin-polarised): 14 s on 16 vCPUs (AMD EPYC).", "Together these used 52 vCPU-minutes."]}}